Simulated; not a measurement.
{"film": "amorphous Si₄O₅N₂", "guest": "Rb", "charge": "+1", "method": "Plane-wave PAW DFT in our DFT code, at Γ, in fixed periodic cells with one added atom of the guest. Many starts were proposed by a learned potential, and r²SCAN found every structure here, with a cutoff of 330 eV, coarse grids and a held total spin. Energies are single points at those structures, with a free spin and the program's search for lower electronic states, in r²SCAN, r²SCAN+rVV10 and PBEsol at 570 eV, and in HSE06 and DD-PBE0 at 510 eV. (The cutoffs are smooth, and the program's warnings quote their upper ends, 10% higher.) Another method may prefer another site, spin or path than r²SCAN's. DD-PBE0 is PBE0 with 1/ε∞ of exact exchange, here 0.39. A full shell with a wide gap was tested for a magnetic state only in r²SCAN. There is no spin–orbit coupling, and no thermal or zero-point term. A cell's highest filled and lowest empty Kohn–Sham levels are given where they lie at the guest, shifted for its images, which can put them outside the gap.", "cells": "The film is modelled by 6 periodic cells, with no surface, which were chosen from 32 for a low energy, a wide gap and few dangling bonds. First learned NEP potentials quenched them from the melt at a median rate of about 4 K/ps and a chosen density, with springs against gas molecules, and the learned PET-MAD-S 1.6 annealed those. r²SCAN, in an earlier build of our DFT code, then aged each by keeping whichever of over 100 local disturbances lowered it, and r²SCAN+rVV10 relaxed it to zero stress. This record uses 2 of them.", "check_against_measurements": "This film and charge haven't been checked. In the method's main check, which it missed, singly charged ions' barriers in SiO₂ and As₂Se₃ were about a quarter too low. Six looser comparisons were from 56% too low to 31% too high, and four disputed or doubtful measurements were missed by factors of 2 to 9.", "known_errors": "Cells' barriers scatter by a median 21% of their mean. A missed chain leaves a barrier too high, and a missed site too low. Searched twice as hard from another seed, 11 barriers under 2.8 eV moved by a mean of 7% (37% at worst). Higher ones are usually too high: 11 moved by a mean of 12% (39% at worst), mostly downwards. The RPA, at r²SCAN's structures, differed from 113 full shells' barriers by a mean of 4%, and VASP's r²SCAN from 14 barriers by 1%. In cells four times as large, 9 barriers at charge +1 moved by a mean of 1.4%, and 3 other saddles weren't found again. Real films have rarer and deeper traps, and other defects, than a few small cells do.", "film_alone": {"atoms_in_a_cell": {"N": 20, "O": 50, "Si": 40}, "density_g_per_cm3": 2.5, "r²SCAN_permittivity_at_Γ_as_a_median_of_three_cells": {"static": 4.71, "optical": 2.55}, "gap_at_Γ_eV": {"r²SCAN": 4.7, "r²SCAN+rVV10": 4.6, "PBEsol": 4.09, "HSE06": 5.65, "DD-PBE0": 7.7}}, "definitions": "A cell's barrier is the highest top on the lowest chain of hops found that takes the guest from its lowest site to a site at least 10 Å away, and counts from the lowest site. The search, in r²SCAN, pulled the guest from the low sites in many directions, ran elastic bands between some of them, converged the saddles that mattered, and relaxed to both sides of each. The other methods were run only at the first site and r²SCAN's one or two highest tops, so they can miss their own highest. It's that atom's own barrier, with no field and no other defect. The charge is the whole cell's, and the barrier has no correction for its images. The film's strain energy is that of its atoms as they stand, with the guest taken away, over the untouched film. Its lasting change compares the last site with the first, each emptied and relaxed. Two of the film's atoms count as bonded up to 0.33 Å over their covalent radii's sum, unless both are Si, Ge, B or P and they share two or more N, O or C neighbours. A bond is listed as broken or made only if their distance also changes by over 0.5 Å, and a metal's contacts with metals, Si or Ge aren't listed.", "this_charge's_mean_energy_over_the_stablest_at_mid-gap_eV": {"r²SCAN": 0.0, "HSE06": 0.0}, "mean_barrier_eV": {"r²SCAN": 2.67, "r²SCAN+rVV10": 2.64, "PBEsol": 2.39, "HSE06": 2.65, "DD-PBE0": 2.63}, "methods_spread_percent_of_r²SCAN's": 10, "methods_agree_on_the_cells'_order": true, "rates": {"about": "log₁₀ of the rate a second of such a move, from each method's mean barrier, with an assumed prefactor of 10¹³ a second, no field, and the film and the charge unchanged. An error of 0.2 eV is 1.5 powers of ten at 400 °C.", "100 °C": {"r²SCAN": -23.1, "r²SCAN+rVV10": -22.7, "PBEsol": -19.3, "HSE06": -22.8, "DD-PBE0": -22.5, "r²SCAN's_slowest_and_fastest_cells": [-31.6, -14.4]}, "400 °C": {"r²SCAN": -7.0, "r²SCAN+rVV10": -6.8, "PBEsol": -4.9, "HSE06": -6.8, "DD-PBE0": -6.7, "r²SCAN's_slowest_and_fastest_cells": [-11.7, -2.2]}}, "by_cell": {"cell 1": {"search": "220 pulls and 1 bands met 11 sites and 3 converged saddles, in 4,663 force calls, of which the last 3,585 gained little or nothing.", "barrier_eV": {"r²SCAN": 2.03, "r²SCAN+rVV10": 2.02, "PBEsol": 1.85, "HSE06": 2.04, "DD-PBE0": 2.01}, "r²SCAN": {"lowest_site": {"film's_bonds_changed": "none", "neighbours_Å": "O 2.75, N 2.81, O 2.90, N 3.06, N 3.11, O 3.28, N 3.32, O 3.39, O 3.42", "guest's_Bader_charge_e": 0.89, "cell's_moment_μB": 0, "film's_strain_energy_eV": 0.24, "atoms_within_3.6_Å_of_the_guest_xyz": "O 1.82 1.66 1.22; N -1.85 -1.73 1.22; O -0.59 -0.19 2.84; N -1.69 0.97 -2.36; N -0.55 -1.90 -2.40; O 0.77 2.25 -2.26; N 3.31 -0.06 -0.20; O 2.11 -2.15 -1.56; O -3.18 1.25 -0.20; Si -1.25 -0.53 -3.20; Si 3.12 1.57 0.25; Si -1.34 -1.63 2.87"}, "highest_top": {"distance_from_the_lowest_site_Å": 9.5, "film's_bonds_changed_since_then": "none", "neighbours_Å": "O 2.47, O 2.61, O 2.63, O 2.73, N 2.79, O 3.03", "guest's_Bader_charge_e": 0.86, "cell's_moment_μB": 0, "film's_strain_energy_eV": 0.69, "atoms_within_3.6_Å_of_the_guest_xyz": "O 0.31 1.12 2.18; O -2.36 -0.97 0.58; O 0.61 0.18 -2.55; O -2.00 -0.15 -1.84; N 2.63 -0.64 -0.69; O -0.94 -1.13 2.65; Si -0.86 -0.40 -3.02; Si 2.10 -0.50 -2.35; Si -3.14 -0.29 -0.65; Si 0.19 -0.14 3.24; Si 1.58 2.14 2.13; Si -2.12 -1.95 1.85; Si 3.39 0.84 -0.05; O 2.68 2.11 -0.87; O 0.76 -3.01 1.81"}, "hops": [{"top_eV": 0.25, "neighbours_at_the_top_Å": "N 2.81, O 2.85, O 2.86, N 2.87, O 2.92, N 3.36", "next_site_eV": 0.04, "neighbours_there_Å": "O 3.06, O 3.15, O 3.16, O 3.18, O 3.24, O 3.37", "guest_moves_Å": 5.6, "film's_largest_move_Å": 0.1, "lesser_sites_passed": 1}, {"top_eV": 2.03, "neighbours_at_the_top_Å": "O 2.47, O 2.61, O 2.63, O 2.73, N 2.79, O 3.03", "next_site_eV": 1.68, "neighbours_there_Å": "O 2.62, O 2.77, N 2.79, O 2.85, O 2.90, O 3.00, O 3.01, O 3.03, N 3.20, N 3.23, O 3.33", "guest_moves_Å": 5.4, "film's_largest_move_Å": 0.3, "lesser_sites_passed": 1}], "film's_bonds_changed_at_the_end": "none", "lasting_change_in_the_film_eV": 0.0}}, "cell 2": {"search": "22 paths that a learned potential proposed, 184 pulls and 6 bands met 16 sites and 22 converged saddles, in 6,660 force calls, until nothing was left to try.", "barrier_eV": {"r²SCAN": 3.3, "r²SCAN+rVV10": 3.26, "PBEsol": 2.94, "HSE06": 3.27, "DD-PBE0": 3.26}, "r²SCAN": {"lowest_site": {"film's_bonds_changed": "none", "neighbours_Å": "O 2.74, O 2.75, O 2.95, O 3.05, O 3.15, O 3.17, N 3.24", "guest's_Bader_charge_e": 0.91, "cell's_moment_μB": 0, "film's_strain_energy_eV": 0.21, "atoms_within_3.6_Å_of_the_guest_xyz": "O -0.17 0.60 -2.67; O 0.48 0.50 2.66; O -1.27 -2.67 0.02; O 2.00 -1.31 1.89; O 1.25 2.44 -1.56; O 1.23 -2.83 -0.75; N -1.94 1.61 2.04; O -1.99 -1.09 -2.52; Si -0.94 0.99 3.32"}, "highest_top": {"distance_from_the_lowest_site_Å": 4.9, "film's_bonds_changed_since_then": "none", "neighbours_Å": "O 2.46, O 2.54, O 2.59, O 2.66, N 2.68, O 2.83, O 3.27", "guest's_Bader_charge_e": 0.84, "cell's_moment_μB": 0, "film's_strain_energy_eV": 1.43, "atoms_within_3.6_Å_of_the_guest_xyz": "O -0.87 2.19 0.74; O 2.53 0.08 -0.13; O -2.53 0.10 0.55; O 1.60 -1.99 0.76; N 0.31 -1.81 -1.96; O -1.83 1.54 -1.51; Si -2.28 1.68 0.06; Si 2.55 -0.76 1.31; Si 1.09 -2.70 -0.67; O -0.48 -0.59 3.18; N 2.10 0.19 2.71; Si -1.94 0.54 -2.79; N -2.46 -1.11 -2.37"}, "hops": [{"top_eV": 3.3, "neighbours_at_the_top_Å": "O 2.46, O 2.54, O 2.59, O 2.66, N 2.68, O 2.83, O 3.27", "next_site_eV": 0.8, "neighbours_there_Å": "O 2.68, O 2.71, O 2.76, O 2.88, N 2.92, O 2.97, N 3.03, O 3.12, O 3.18", "guest_moves_Å": 7.7, "film's_largest_move_Å": 0.1}, {"top_eV": 3.07, "neighbours_at_the_top_Å": "O 2.52, O 2.54, O 2.58, O 2.67, Si 2.74, O 2.85, O 2.88, O 2.99", "next_site_eV": 0.0, "neighbours_there_Å": "O 2.74, O 2.75, O 2.95, O 3.05, O 3.15, O 3.17, N 3.24", "guest_moves_Å": 5.7, "film's_largest_move_Å": 0.1}], "film's_bonds_changed_at_the_end": "none", "lasting_change_in_the_film_eV": 0.0}}}, "run_times": ["further relaxations at one charge, in r²SCAN at the searches' cutoff, in our DFT code, 2 runs (111 atoms): 46 to 56 s each on one H100.", "a stretch of the search for hops, in r²SCAN at the searches' cutoff, in our DFT code, 3 runs (111 atoms): 239 to 463 s each on one H100.", "single points in r²SCAN, with the search for lower states, in our DFT code, 4 runs (110 to 111 atoms): 105 to 226 s each on 8 vCPUs (AMD EPYC 9755).", "single points in r²SCAN, then r²SCAN+rVV10, then PBEsol, with the search for lower states, in our DFT code, 4 runs (111 atoms): 76 to 176 s each on 8 vCPUs (AMD EPYC 9755).", "single points in HSE06, then DD-PBE0, with the search for lower states, in our DFT code, 4 runs (111 atoms): 14 to 15 s each on one H100.", "relaxations of the film with the guest taken out, in r²SCAN at the searches' cutoff, in our DFT code, 2 runs (110 atoms): 101 to 158 s each on 4 vCPUs (AMD EPYC 9755).", "searches for saddles and their ends with a learned potential, and not DFT, 2 runs (111 atoms): 107 to 159 s each on one shared H100.", "saddles from proposed paths, in r²SCAN at the searches' cutoff, in our DFT code (111 atoms): 165 s on one H100."]}